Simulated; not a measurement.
{"formula": "CoCuZnGa", "space_group": "P4mm", "property": "electric field gradients and quadrupole couplings", "method": {"name": "r²SCAN", "program": "dft", "known_error": "In our tests on 74 crystals, none a known magnet or with a U, 83 quadrupole couplings lay typically 10% from the measured ones, but small ones can be far off, and in four salts with nearly degenerate d orbitals Fe's Mössbauer splittings were mostly 1.6 to 3 times too large."}, "notes": ["The gradients are for atoms at rest. Vzz is the tensor's principal value of largest size. A coupling is the size of eQVzz/h, for the isotope's tabulated quadrupole moment Q (Stone, IAEA, INDC(NDS)-0833, 2021).", "The gradients are those of the magnetic state, whose order, uneven filling of the orbitals or slight distortion can give a site a gradient or an asymmetry that the structure's symmetry forbids. Where it makes a site's atoms differ, the largest is given. An NQR line leaves out the hyperfine field of that order, which would split it.", "The remaining notes are on the crystal's structure and ground state.", "r²SCAN puts the magnetic metals Cr, Fe and Co too low in energy beside many of their compounds, so one that has been made can seem unstable, most of all where that element is among its competing phases.", "r²SCAN can give a metal moments that are too large, or that the real one lacks, and can choose the wrong order."], "caution": "Some of these results are doubtful; see the notes after them.", "structure": {"cell": {"a": 2.945, "c": 5.673}, "sites": [["Co", "1a", 0, 0, 0], ["Cu", "1a", 0, 0, 0.4939], ["Zn", "1b", 0.5, 0.5, 0.7496], ["Ga", "1b", 0.5, 0.5, 0.2277]], "relaxed_in": "r²SCAN", "starting_structure": "a calculated one from the Alexandria database"}, "values": {"sites": {"Co": {"Vzz_1e21_V_per_m2": -1.85, "asymmetry": 0.01, "isotope": "59Co", "quadrupole_coupling_size_MHz": 18.8, "highest_NQR_line_MHz": 4.03}, "Cu": {"Vzz_1e21_V_per_m2": -2.44, "asymmetry": 0.38, "Vzz_axis": "along c (towards a neighbouring Co)", "isotope": "63Cu", "quadrupole_coupling_size_MHz": 13.0, "highest_NQR_line_MHz": 6.64}, "Zn": {"Vzz_1e21_V_per_m2": 1.12, "asymmetry": 0.65, "isotope": "67Zn", "quadrupole_coupling_size_MHz": 3.3, "highest_NQR_line_MHz": 0.925}, "Ga": {"Vzz_1e21_V_per_m2": 0.61, "asymmetry": 0.78, "isotope": "69Ga", "quadrupole_coupling_size_MHz": 2.52, "highest_NQR_line_MHz": 1.38}}}, "ground_state": {"method": "r²SCAN", "program": "dft", "energy_above_hull_meV_per_atom": 73, "magnetic_order": "antiferromagnetic"}, "notes_on_the_results": {"notes": ["By Löwdin's projections, Cu's d orbitals hold 9.76 electrons, and dxy + dx²−y² − (dxz + dyz)/2 − dz² is 0.00, with z along the axis of Vzz. These counts move charge from anions to cations, so they compare only between sites with like neighbours, and to about 0.03 electron. A positive imbalance makes Vzz more positive, but uneven p orbitals, which aren't counted, often outweigh it.", "At Co, Zn and Ga, a coarser mesh of k-points may change the gradient by up to a quarter, or by 0.04 × 10²¹ V/m² where it is small.", "The remaining notes are on the crystal's structure and ground state.", "In its magnetic order, a distortion strains the crystal by up to 2.9%, which is averaged out in the structure that is given."]}, "run_times": {"this_property": ["r²SCAN single point with electric field gradients, 2 runs (8 atoms, spin-polarised): 3.4 min (1,792 k-points) and 4.8 min (3,800 k-points) on 16 vCPUs (Intel Xeon).", "r²SCAN single point (8 atoms, 882 k-points, spin-polarised): 48 s on 16 vCPUs (AMD EPYC).", "Together these used 2.4 vCPU-hours."]}}